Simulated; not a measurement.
{"material": "HfO2 with Sr on 3.12% of the cation sites and W on 3.12% of the cation sites, stress-free", "wanted": "its permittivity, stiffness and piezoelectric constants", "series": ["Fluorite oxides with 1 Sr on cation sites and 1 W on cation sites, in a cell of 32 formula units, stress-free: the host changes", "HfO2 with 1 X on cation sites and 1 W on cation sites, in a cell of 32 formula units, stress-free: the element X changes", "HfO2 with n Sr on cation sites and n W on cation sites, in a cell of 32 formula units, stress-free: the number n changes"], "method": "Plane-wave PAW DFT in our DFT code, at 0 K, in a neutral periodic cell of 32 formula units, Hf30SrWO64, with a smooth cutoff centred at 570 eV (510 in HSE06). Structures were searched with the learned potential PET-MAD, and relaxed on the forces of r²SCAN+rVV10. The cations are in one fixed quasi-random arrangement. The search for the tetragonal phase leans against forms in which Hf and Zr lose their eighth bond, so such a form can lie lower. The cell's edges are relaxed and its angles held, but for the monoclinic one. Values in r²SCAN, PBEsol, LDA and HSE06 are each relaxed again in that functional, on its own lattice. Gaps are between the last filled and the first empty level on four k-points that include Γ, after a search for lower electronic states. Optical permittivities and Born charges are by perturbation theory, on k-points that our DFT code refines. The ions' harmonic response, the stiffness and the Berry phases are by finite differences on the k-point (¼, ¼, ¼), and in HSE06 on those four points.", "definitions": "Permittivities are relative and at fixed strain, stiffnesses are at fixed field, and piezoelectric constants are the proper ones. All are those of one domain, with no part from moving walls, hopping defects or a change of phase. Axes 1, 2 and 3 are x, y and z, which lie along or near each cell's a, b and c. In the polar phase a is the long axis, and c points along the polarisation as counted from the fluorite structure. The tetragonal phase has a cell like the fluorite's, and its fourfold axis is that of its largest shift, which is usually a. d33f is along c, with the plane across it clamped. A mean is a third of the trace. The effective polar frequency is that at which one vibration with all the Born charges' strength would give the ions' part of the permittivity. The shifts are means along axis 3, for a field or a strain along it, and linearity is tested only there. Coordinations are Hoppe's effective ones.", "known_errors": ["Mean errors of r²SCAN+rVV10 against measurements at room temperature, with marks that were set beforehand: monoclinic and polar fluorites' static permittivity, 17% on 4 values (mark 25%); bulk yttria-stabilised zirconia's static permittivity, 21% on 4 values (mark 20%) and 44% on 1 change with doping, which misses; doped tetragonal and cubic films' static permittivity, 41% on 6 values (mark 25%), which misses; yttria-stabilised zirconia's optical permittivity, 9% on 1 value (mark 10%).", "For HfO2 and its alloys alone, the sizes were off by these amounts: static permittivity −31 to +145% (8 values).", "For ZrO2 and its alloys alone, the sizes were off by these amounts: static permittivity −11 to +27% (6 values); optical permittivity +9% (1 value).", "Laboratories differ by up to about half on these permittivities. Stiffnesses, piezoelectric constants, strained films and uncompensated vacancies weren't checked against measurements.", "Against denser k-meshes, in one or two doped cells, the semilocal permittivities, stiffnesses and e33 moved by 0.2% at most, and the shears' e by under 2%, but the one k-point splits tetragonal HfO2's two equal principal values by up to 6%.", "In 16 polar cells VASP, along our DFT code's patterns of shifts, differed on average by 2.9% in the ions' part of ε33, 3.7% in e33 and 0.6% in C33.", "In 3 doped hafnias, the standard deviation between two or three quasi-random arrangements was 0 to 2% in the monoclinic phase's mean static permittivity, 1 to 5% in the polar one's, 18 to 39% in the tetragonal one's and 7 to 43% in e33.", "In 5 doped zirconias, the standard deviation between two or three quasi-random arrangements was 0 to 1% in the monoclinic phase's mean static permittivity, 1 to 10% in the polar one's, 2 to 7% in the tetragonal one's and 3 to 32% in e33."], "doubts": ["Some of these results are doubtful; see the notes after them."], "phases": {"polar orthorhombic (Pca2₁)": {"mean_static_permittivity": {"r²SCAN+rVV10": 22.1, "r²SCAN": 23.1, "PBEsol": 23.5, "LDA": 22.1, "HSE06": 22.3}, "static_permittivity_11_22_33": {"r²SCAN+rVV10": [19.7, 24.0, 22.7], "r²SCAN": [20.1, 25.2, 23.9], "PBEsol": [21.0, 26.0, 23.7], "LDA": [19.9, 24.4, 22.0], "HSE06": [19.3, 24.2, 23.5]}, "mean_optical_permittivity": {"r²SCAN+rVV10": 4.78, "r²SCAN": 4.75, "PBEsol": 5.2, "LDA": 5.23, "HSE06": 4.44}, "e33_C_per_m2": {"r²SCAN+rVV10": -1.51, "r²SCAN": -1.46, "PBEsol": -1.42, "LDA": -1.53, "HSE06": -1.52}, "e31_C_per_m2": {"r²SCAN+rVV10": -2.03, "r²SCAN": -2.5, "PBEsol": -1.97, "LDA": -1.55, "HSE06": -2.66}, "e32_C_per_m2": {"r²SCAN+rVV10": -1.52, "r²SCAN": -1.6, "PBEsol": -1.47, "LDA": -1.38, "HSE06": -1.59}, "e15_C_per_m2": {"r²SCAN+rVV10": -0.27, "r²SCAN": -0.37, "PBEsol": -0.26, "LDA": -0.17, "HSE06": -0.41}, "e24_C_per_m2": {"r²SCAN+rVV10": 0.66, "r²SCAN": 0.64, "PBEsol": 0.7, "LDA": 0.73, "HSE06": 0.54}, "d33_pm_per_V": {"r²SCAN+rVV10": -2.2, "r²SCAN": -1.8, "PBEsol": -2.1, "LDA": -2.7, "HSE06": -1.9}, "d31_pm_per_V": {"r²SCAN+rVV10": -4.3, "r²SCAN": -6.6, "PBEsol": -4.4, "LDA": -2.4, "HSE06": -7.7}, "d32_pm_per_V": {"r²SCAN+rVV10": -1.6, "r²SCAN": -1.4, "PBEsol": -1.6, "LDA": -1.6, "HSE06": -1.1}, "d15_pm_per_V": {"r²SCAN+rVV10": -3.0, "r²SCAN": -4.4, "PBEsol": -3.1, "LDA": -1.8, "HSE06": -5.2}, "d24_pm_per_V": {"r²SCAN+rVV10": 7.1, "r²SCAN": 7.0, "PBEsol": 8.2, "LDA": 8.1, "HSE06": 5.8}, "d33f_pm_per_V": {"r²SCAN+rVV10": -3.97, "r²SCAN": -3.82, "PBEsol": -3.9, "LDA": -4.06, "HSE06": -3.93}, "C11_C22_C33_GPa": {"r²SCAN+rVV10": [366, 398, 382], "r²SCAN": [327, 394, 383], "PBEsol": [351, 380, 366], "LDA": [399, 402, 379], "HSE06": [309, 397, 387]}, "C23_C13_C12_GPa": {"r²SCAN+rVV10": [130, 107, 143], "r²SCAN": [127, 93, 126], "PBEsol": [127, 107, 139], "LDA": [137, 126, 162], "HSE06": [126, 84, 119]}, "C44_C55_C66_GPa": {"r²SCAN+rVV10": [94, 91, 133], "r²SCAN": [91, 83, 126], "PBEsol": [86, 85, 125], "LDA": [92, 95, 136], "HSE06": [93, 79, 124]}, "Hill_bulk_and_shear_moduli_GPa": {"r²SCAN+rVV10": [211, 113], "r²SCAN": [198, 108], "PBEsol": [204, 106], "LDA": [225, 113], "HSE06": [192, 108]}, "gap_eV": {"r²SCAN+rVV10": 2.76, "r²SCAN": 2.81, "PBEsol": 2.42, "LDA": 2.37, "HSE06": 4.01}, "lattice_constants_A": {"r²SCAN+rVV10": [5.245, 5.033, 5.06], "r²SCAN": [5.264, 5.045, 5.077], "PBEsol": [5.241, 5.032, 5.059], "LDA": [5.193, 4.992, 5.014], "HSE06": [5.265, 5.048, 5.079]}, "what_explains_them_in_r²SCAN+rVV10": {"volume_per_cation_site_A3": 33.39, "density_g_per_cm3": 10.334, "by_element": {"Sr": {"coordination": 6.8, "bond_A": 2.375, "bader_charge_e": 1.59, "mean_born_charge_e": 2.65, "shift_against_O_pm_per_MV_per_cm": 0.81, "shift_against_O_pm_per_percent_of_strain": -2.17}, "Hf": {"coordination": 6.7, "bond_A": 2.13, "bader_charge_e": 2.73, "mean_born_charge_e": 5.22, "shift_against_O_pm_per_MV_per_cm": 0.73, "shift_against_O_pm_per_percent_of_strain": -1.07}, "W": {"coordination": 6.3, "bond_A": 1.973, "bader_charge_e": 3.14, "mean_born_charge_e": 6.65, "shift_against_O_pm_per_MV_per_cm": 0.63, "shift_against_O_pm_per_percent_of_strain": -1.15}, "O": {"coordination": 3.3, "bond_A": 2.122, "bader_charge_e": -1.35, "mean_born_charge_e": -2.59}}, "largest_shear_stress_that_the_held_shape_leaves_GPa": 0.4, "anions'_mean_polar_shift_A": 0.283, "effective_polar_frequency_per_cm": 301, "ions'_part_of_the_permittivity_33": {"linear": 18.0, "between fields of ±1 MV/cm": 18.0}, "with_the_ions_clamped": {"e33_C_per_m2": 0.62, "C33_GPa": 449}, "ions'_part_of_e33_C_per_m2": {"linear": -2.13, "between strains of ±0.5%": -2.13}}}, "tetragonal (P4₂/nmc)": {"mean_static_permittivity": {"r²SCAN+rVV10": 42.2, "PBEsol": 37.8, "LDA": 31.9}, "static_permittivity's_principal_values": {"r²SCAN+rVV10": [20.4, 41.1, 65.1], "PBEsol": [21.8, 41.9, 49.7], "LDA": [23.9, 31.7, 40.2]}, "mean_optical_permittivity": {"r²SCAN+rVV10": 4.77, "PBEsol": 5.18, "LDA": 5.25}, "Hill_bulk_and_shear_moduli_GPa": {"r²SCAN+rVV10": [186, 64]}, "gap_eV": {"r²SCAN+rVV10": 3.34, "PBEsol": 2.98, "LDA": 2.91}, "lattice_constants_A": {"r²SCAN+rVV10": [5.19, 5.081, 5.07], "PBEsol": [5.184, 5.08, 5.069], "LDA": [5.093, 5.048, 5.039]}, "share_of_Hf_and_Zr_with_eight_bonds_of_those_that_vacancies_allow": {"r²SCAN+rVV10": 0.47, "PBEsol": 0.47, "LDA": 0.4}, "no_value": {"r²SCAN": "It distorted past our own limits for counting it as that phase. It ended 0.32 Å rms from the pure tetragonal phase, with 1 atom over 0.7 Å from its sites, and 36% of the way to the polar phase.", "HSE06": "It distorted past our own limits for counting it as that phase. It ended 0.31 Å rms from the pure tetragonal phase, with 1 atom over 0.7 Å from its sites, and 34% of the way to the polar phase."}, "what_explains_them_in_r²SCAN+rVV10": {"volume_per_cation_site_A3": 33.43, "density_g_per_cm3": 10.323, "by_element": {"Sr": {"coordination": 7.8, "bond_A": 2.431, "bader_charge_e": 1.59, "mean_born_charge_e": 2.58, "shift_against_O_pm_per_MV_per_cm": 7.05}, "Hf": {"coordination": 6.6, "bond_A": 2.133, "bader_charge_e": 2.74, "mean_born_charge_e": 5.26, "shift_against_O_pm_per_MV_per_cm": 6.67}, "W": {"coordination": 5.0, "bond_A": 1.876, "bader_charge_e": 3.11, "mean_born_charge_e": 6.39, "shift_against_O_pm_per_MV_per_cm": -3.31}, "O": {"coordination": 3.2, "bond_A": 2.122, "bader_charge_e": -1.36, "mean_born_charge_e": -2.61}}, "largest_shear_stress_that_the_held_shape_leaves_GPa": 0.7, "anions'_mean_tetragonal_shift_along_a_b_c_A": [0.27, 0.08, 0.0], "effective_polar_frequency_per_cm": 204, "ions'_part_of_the_permittivity_33": {"linear": 52.7, "between fields of ±1 MV/cm": 147.8}}}, "monoclinic (P2₁/c)": {"mean_static_permittivity": {"r²SCAN+rVV10": 18.1, "r²SCAN": 18.6, "PBEsol": 19.1, "LDA": 18.2, "HSE06": 17.9}, "static_permittivity's_principal_values": {"r²SCAN+rVV10": [14.7, 19.0, 20.7], "r²SCAN": [15.1, 19.4, 21.2], "PBEsol": [15.5, 19.9, 21.9], "LDA": [14.7, 19.0, 20.9], "HSE06": [14.8, 18.6, 20.4]}, "mean_optical_permittivity": {"r²SCAN+rVV10": 4.65, "r²SCAN": 4.61, "PBEsol": 5.03, "LDA": 5.07, "HSE06": 4.3}, "Hill_bulk_and_shear_moduli_GPa": {"r²SCAN+rVV10": [176, 100]}, "gap_eV": {"r²SCAN+rVV10": 2.66, "r²SCAN": 2.65, "PBEsol": 2.31, "LDA": 2.29, "HSE06": 3.78}, "lattice_constants_A": {"r²SCAN+rVV10": [5.255, 5.103, 5.197], "r²SCAN": [5.299, 5.129, 5.194], "PBEsol": [5.272, 5.111, 5.189], "LDA": [5.211, 5.061, 5.154], "HSE06": [5.313, 5.142, 5.184]}, "what_explains_them_in_r²SCAN+rVV10": {"angles_deg": [90.0, 90.0, 99.1], "volume_per_cation_site_A3": 34.41, "density_g_per_cm3": 10.029, "by_element": {"Sr": {"coordination": 6.8, "bond_A": 2.363, "bader_charge_e": 1.58, "mean_born_charge_e": 2.62, "shift_against_O_pm_per_MV_per_cm": 0.43}, "Hf": {"coordination": 6.7, "bond_A": 2.126, "bader_charge_e": 2.72, "mean_born_charge_e": 5.16, "shift_against_O_pm_per_MV_per_cm": 0.52}, "W": {"coordination": 6.3, "bond_A": 1.975, "bader_charge_e": 3.13, "mean_born_charge_e": 6.7, "shift_against_O_pm_per_MV_per_cm": 0.52}, "O": {"coordination": 3.4, "bond_A": 2.122, "bader_charge_e": -1.35, "mean_born_charge_e": -2.56}}, "largest_shear_stress_that_the_held_shape_leaves_GPa": 0.6, "effective_polar_frequency_per_cm": 337, "ions'_part_of_the_permittivity_33": {"linear": 14.3, "between fields of ±1 MV/cm": 14.3}}}}, "changes": {"from": "HfO2, stress-free", "the polar phase's mean static permittivity": {"r²SCAN+rVV10": 1.2, "r²SCAN": 1.5, "PBEsol": 1.2, "LDA": 1.0, "HSE06": 1.5, "methods_agree_on_the_sign": "yes"}, "the polar phase's e33, in C/m²": {"r²SCAN+rVV10": -0.11, "r²SCAN": -0.19, "PBEsol": -0.08, "LDA": -0.06, "HSE06": -0.22, "methods_agree_on_the_sign": "yes"}, "the polar phase's d33 with its plane clamped, in pm/V": {"r²SCAN+rVV10": -0.55, "r²SCAN": -0.72, "PBEsol": -0.48, "LDA": -0.42, "HSE06": -0.82, "methods_agree_on_the_sign": "yes"}, "the tetragonal phase's mean static permittivity": {"r²SCAN+rVV10": -37.4, "PBEsol": -47.6, "LDA": -24.3, "methods_agree_on_the_sign": "yes"}, "the monoclinic phase's mean static permittivity": {"r²SCAN+rVV10": 0.8, "r²SCAN": 1.0, "PBEsol": 0.9, "LDA": 0.7, "HSE06": 0.9, "methods_agree_on_the_sign": "yes"}}, "r²SCAN+rVV10_structure_of_the_polar_phase": {"cell_A": [[10.489, 0.0, 0.0], [0.0, 10.065, 0.0], [0.0, 0.0, 10.121]], "fractional_positions": {"Sr": "0.9904 0.9958 0.9987", "Hf": "0.9818 0.9913 0.5005; 0.0169 0.7581 0.7486; 0.0144 0.7604 0.2491; 0.9857 0.4910 0.0012; 0.9850 0.4905 0.4993; 0.0203 0.2548 0.7451; 0.0174 0.2600 0.2519; 0.7661 0.9872 0.7487; 0.7658 0.9925 0.2522; 0.7376 0.7623 0.0075; 0.7332 0.7593 0.4991; 0.7660 0.4923 0.2483; 0.7289 0.2562 0.0041; 0.7339 0.2562 0.4971; 0.4843 0.9907 0.9993; 0.4828 0.9937 0.4999; 0.5114 0.7596 0.7466; 0.5159 0.7609 0.2492; 0.4829 0.4928 0.0014; 0.4824 0.4954 0.4977; 0.5164 0.2558 0.7525; 0.5136 0.2600 0.2514; 0.2652 0.9879 0.7514; 0.2658 0.9909 0.2490; 0.2345 0.7570 0.9983; 0.2309 0.7591 0.4975; 0.2678 0.4884 0.7494; 0.2654 0.4934 0.2514; 0.2329 0.2611 0.0037; 0.2360 0.2574 0.4984", "W": "0.7684 0.4878 0.7513", "O": "0.8605 0.8382 0.8654; 0.8817 0.8524 0.6227; 0.8671 0.8565 0.3785; 0.8681 0.8422 0.1357; 0.9276 0.5771 0.8060; 0.8104 0.5843 0.5819; 0.9308 0.5914 0.3241; 0.8150 0.5860 0.0650; 0.8553 0.3607 0.8691; 0.8830 0.3582 0.6279; 0.8643 0.3579 0.3763; 0.8831 0.3574 0.1240; 0.9252 0.0931 0.7915; 0.8094 0.0849 0.5601; 0.9335 0.0911 0.3198; 0.8020 0.0977 0.0827; 0.6173 0.8827 0.8746; 0.6313 0.8940 0.6241; 0.6158 0.8935 0.3764; 0.6295 0.8995 0.1256; 0.6881 0.6379 0.8071; 0.5651 0.6616 0.5678; 0.6837 0.6601 0.3201; 0.5694 0.6600 0.0687; 0.6215 0.4008 0.8706; 0.6455 0.3988 0.6325; 0.6151 0.3960 0.3783; 0.6301 0.3955 0.1264; 0.6791 0.1552 0.8250; 0.5649 0.1646 0.5712; 0.6789 0.1619 0.3216; 0.5572 0.1662 0.0670; 0.3701 0.8527 0.8744; 0.3821 0.8549 0.6245; 0.3656 0.8561 0.3751; 0.3875 0.8559 0.1238; 0.4351 0.5910 0.8207; 0.3153 0.5913 0.5705; 0.4332 0.5923 0.3205; 0.3195 0.5910 0.0711; 0.3699 0.3551 0.8745; 0.3898 0.3572 0.6241; 0.3661 0.3573 0.3750; 0.3803 0.3564 0.1262; 0.4333 0.0872 0.8172; 0.3157 0.0894 0.5702; 0.4339 0.0904 0.3211; 0.3146 0.0868 0.0674; 0.1300 0.8806 0.8636; 0.1307 0.8945 0.6219; 0.1144 0.8960 0.3753; 0.1455 0.8786 0.1338; 0.1774 0.6470 0.8215; 0.0634 0.6595 0.5685; 0.1806 0.6588 0.3222; 0.0602 0.6629 0.0639; 0.1143 0.3897 0.8758; 0.1368 0.3938 0.6246; 0.1167 0.3955 0.3770; 0.1324 0.4116 0.1264; 0.1811 0.1552 0.8234; 0.0656 0.1638 0.5648; 0.1858 0.1607 0.3220; 0.0754 0.1830 0.0818"}}, "notes_on_the_results": {"doubts": ["In every method the tetragonal cell has distorted with the cell's own period, and only 40 to 47% of the Hf and Zr that could have eight bonds keep them. That can halve its permittivity.", "The tetragonal phase's ions don't respond linearly to fields of ±1 MV/cm in r²SCAN+rVV10, so its linear values may hold only for much smaller ones."]}, "run_times": ["one phase's search with PET-MAD, and its r²SCAN+rVV10 relaxations in our DFT code, 6 runs (96 atoms): 227 to 792 s each on 8 vCPUs (Intel Xeon).", "r²SCAN+rVV10 relaxations and responses to fields and strains, for 3 phases, in our DFT code (96 atoms): 6,662 s on 16 vCPUs (Intel Xeon).", "the phases relaxed again in r²SCAN, in our DFT code, with steps from PET-MAD (96 atoms): 666 s on 8 vCPUs (Intel Xeon).", "r²SCAN relaxations and responses to fields and strains, for 2 phases, in our DFT code (96 atoms): 1,893 s on 16 vCPUs (Intel Xeon).", "the phases relaxed again in PBEsol, in our DFT code, with steps from PET-MAD (96 atoms): 364 s on 8 vCPUs (Intel Xeon).", "PBEsol relaxations and responses to fields and strains, for 3 phases, in our DFT code (96 atoms): 1,985 s on 16 vCPUs (Intel Xeon).", "the phases relaxed again in LDA, in our DFT code, with steps from PET-MAD (96 atoms): 435 s on 8 vCPUs (Intel Xeon).", "LDA relaxations and responses to fields and strains, for 3 phases, in our DFT code (96 atoms): 3,632 s on 16 vCPUs (Intel Xeon).", "HSE06 relaxations and responses to fields and strains, for 3 phases, in our DFT code (96 atoms): 511 s on one H100."]}